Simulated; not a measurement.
{"formula": "HgGaPaCl6", "space_group": "P-31c", "property": "orbital make-up of the electronic states", "method": {"name": "r²SCAN+rVV10, with Löwdin's projections of the states", "program": "our DFT code", "known_error": "In our tests on 61 crystals, our DFT code and VASP agreed within 0.05 eV on a centre and 1 point on a share nine times in ten, but another choice of orbitals often changes a share by 10 to 60% of itself, and typically moves a centre by 0.1 eV, or by 0.3 for an early metal's d and 0.7 for a metal's p."}, "notes": ["Our DFT code projects the states on free atoms' orbitals, made orthogonal by Löwdin's method, and our own script averages over energy, so counts and shares are approximate.", "A shell's centre is the mean energy of the middle 80% of its filled states, over all its element's atoms, and its marks are the means around their 10% and 90% points. Its count includes its share of the bonds, so a formally empty shell has one too.", "Energies are from the valence-band top, and states are counted down to −12 eV, or −17 for Hg 5d, Ga 4s, Ga 4p, Pa 6d and Cl 3p. A shell may have gaps between its marks, so its centre is a mean and needn't be a level. Weight in a distant band can pull a mark far out, and the centre too.", "In reality the 5f states of Pa are much changed by spin–orbit coupling and by correlation, which are left out, so their figures are only a rough guide.", "The shares of the highest filled and the lowest empty state are means over any states that are degenerate with them. Those within 0.3 eV can differ, since a flatter band nearby can outweigh that state.", "The d shell of Pa is wide enough to take in part of the neighbours' states, so its weight in the filled states can be too high.", "These states are calculated without spin–orbit coupling, which would split Hg 5d.", "The remaining notes are on the crystal's structure and ground state.", "Few compounds of Pa have been made, so a missing competing phase is likelier than usual.", "Where empty 5f levels set the gap, that in r²SCAN+rVV10 can be far narrower than a hybrid functional's, and we haven't tested it against measurement.", "With spin–orbit coupling a gap in r²SCAN+rVV10 is usually too narrow, so it needn't be nearer the real one than the gap without."], "caution": "Some of these results are doubtful; see the notes after them.", "structure": {"cell": {"a": 7.502, "c": 12.62}, "sites": [["Hg", "2b", 0, 0, 0], ["Ga", "2c", "1/3", "2/3", 0.25], ["Pa", "2d", "2/3", "1/3", 0.25], ["Cl", "12i", 0.0394, 0.4042, 0.6333]], "relaxed_in": "r²SCAN+rVV10", "starting_structure": "a calculated one from the Alexandria database"}, "values": {"filled_shells": {"Hg 5d": {"electrons_per_atom": 10.0, "centre_eV": -4.12, "lower_mark_eV": -4.5, "upper_mark_eV": -3.7}, "Ga 4s": {"electrons_per_atom": 1.9, "centre_eV": -3.27, "lower_mark_eV": -5.5, "upper_mark_eV": -1.3}, "Ga 4p": {"electrons_per_atom": 0.8, "centre_eV": null, "lower_mark_eV": null, "upper_mark_eV": -3.0}, "Pa 6d": {"electrons_per_atom": 2.5, "centre_eV": null, "lower_mark_eV": null, "upper_mark_eV": -3.0}, "Pa 5f": {"electrons_per_atom": 1.6, "centre_eV": -2.9, "lower_mark_eV": -3.7, "upper_mark_eV": -0.9}, "Cl 3p": {"electrons_per_atom": 5.2, "centre_eV": -3.37, "lower_mark_eV": -4.6, "upper_mark_eV": -2.5}}, "shares_within_0.3_eV_of_the_valence_band_top_percent": {"Cl 3p": 10, "Pa 5f": 6, "Pa 6d": 2, "Ga 4p": 1, "the rest": 80}, "shares_within_0.3_eV_of_the_conduction_band_bottom_percent": {"Pa 5f": 93, "Cl 3p": 5, "Ga 4p": 1, "the rest": 1}, "shares_of_the_highest_filled_state_percent": {"Cl 3p": 15, "Pa 5f": 10, "Ga 4p": 2, "the rest": 73}, "shares_of_the_lowest_empty_state_percent": {"Pa 5f": 99}}, "ground_state": {"method": "r²SCAN+rVV10", "program": "our DFT code", "energy_above_hull_meV_per_atom": 150, "magnetic_order": "none"}, "notes_on_the_results": {"notes": ["Part of Ga 4p lies far down, among the s bands, which pull its lower mark down to −15.3 eV, and can pull its centre too, which comes out at −5.65 eV, so neither is given as a value.", "Part of Pa 6d lies far down, among the s bands, which pull its lower mark down to −15.7 eV, and can pull its centre too, which comes out at −6.39 eV, so neither is given as a value.", "The rest of the states lies in shells that aren't named, such as most elements' outer s, or in no orbital, as between the atoms. At the valence-band top it is so large that the named shells are a poor description. Most metals' empty p shells aren't projected on, so their neighbours' counts and shares take in part of that weight.", "The remaining notes are on the crystal's structure and ground state.", "The crystal's relaxation moved far from the starting structure.", "The crystal's strongest bonds, judged by their lengths, formed layers before its relaxation, and now form a three-dimensional network."]}, "run_times": {"this_property": ["Our DFT code, r²SCAN+rVV10 single point with density of states (18 atoms, 75 k-points, 405-point k-mesh for the density of states): 36 s on 16 vCPUs (Intel Xeon)."]}}